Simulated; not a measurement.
{"formula": "YNiBi", "space_group": "F-43m", "property": "second-order optical susceptibility", "method": {"name": "r²SCAN perturbation theory to third order, for the electrons at low frequency with the ions held", "program": "The DFT code, with our own scripts for the figures over directions", "known_error": "In our tests on CdTe, ZnGeP₂, GaAs and ZnO, whose gaps in r²SCAN are under 1.5 eV, the largest entries were 1.2, 1.2, 1.35 and 3.2 times those measured with infrared light (ZnO's by Zu et al., arXiv:2304.14532), and a smaller entry was far rougher."}, "notes": ["The response has local fields but no excitons, and keeps r²SCAN's own gap, which is about 0.3 eV on its k-mesh, though a mesh can miss the band edges.", "d is half of χ⁽²⁾, in Voigt's notation with x, y and z along a, b and c. Symmetry, and Kleinman's at low frequency, gives the entries that aren't listed, and all change sign in the inverted crystal.", "A powder's d is Kurtz and Perry's root mean square over orientations, which ignores phase matching. The largest d is a size, without its sign.", "A direction in square brackets is a lattice vector's.", "If spin–orbit coupling, which this response leaves out, makes the real gap narrower than r²SCAN's is without it, the electrons' response is probably larger, and if it closes or inverts the gap these values don't hold.", "The tests that give the known error had no compound of Bi.", "The remaining notes are on the crystal's structure and ground state.", "The ground state's two gaps alone don't show whether spin–orbit coupling has inverted the bands.", "Without spin–orbit coupling, the gap in r²SCAN of a compound of Pb, Bi or Po can be far wider than the real one, as it is in PbTe and Bi₂Te₃."], "structure": {"cell": {"a": 6.449}, "sites": [["Y", "4a", 0, 0, 0], ["Ni", "4c", 0.25, 0.25, 0.25], ["Bi", "4b", 0.5, 0.5, 0.5]], "relaxed_in": "r²SCAN", "starting_structure": "a calculated one from the Materials Project"}, "values": {"powder_d_pm_per_V": 662, "largest_d_with_pump_and_harmonic_polarised_alike_pm_per_V": 904, "light_polarised_for_that_d": "along [111]", "d_pm_per_V": {"d14": -783}, "refractive_index": 4.433, "miller_ratio_pm_per_V": 0.102}, "ground_state": {"method": "r²SCAN", "program": "dft", "energy_above_hull_meV_per_atom": 0, "magnetic_order": "none"}, "notes_on_the_results": {"notes": ["Miller's ratio is the powder's d over the cube of the mean linear susceptibility. The run bounds its own numerical error at 3.02 pm/V in an entry of d."]}, "run_times": {"this_property": ["r²SCAN DFPT Raman tensors and χ⁽²⁾ with their ground state (3 atoms, 5×5×5 k-mesh, 14×14×14 k-mesh for the density and further k-points of its own for the field's response): 79 s on 16 vCPUs (AMD EPYC)."]}}